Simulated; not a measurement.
{"series": "H beside W on the Zn site of amorphous InGaZn₄O₇ in a stack of amorphous Al₂O₃ on amorphous InGaZn₄O₇, by its depth at interface 1, amorphous InGaZn₄O₇ under amorphous Al₂O₃", "what_changes": "its depth, and with it the local bonds and strain, which differ from site to site", "about": "These values are gathered from the members' own records, and the series may have further members that aren't given here. A pair of members is compared in the methods that have both. The methods disagree on it if two put it in opposite orders, each by more than any stated margin, and it's otherwise too close to tell if one is within that margin. Signs are counted likewise. A percentage is null where the mean size is within the margin. Agreement between methods doesn't show that they're right.", "quantities": [{"quantity": "the binding energy against the free atoms or radicals, in eV, with the Fermi level at mid-gap in amorphous InGaZn₄O₇", "methods_and_checks": ["Plane-wave PAW DFT, with waves that fade out about a cutoff of 510 eV and end at 561, the one k-point (¼, ¼, ¼) and 0.01 eV of Gaussian smearing. The meta-GGA r²SCAN and the screened hybrid HSE06 each relaxed all the atoms, at a fixed lattice. The learned potential PET-MAD proposed the forms. Each defect is in its lowest held charge, and a group such as OH is whole unless a note says otherwise. A layer's band edges are calculated apart, in the same functional on a k-mesh, and lined up by the potential at its inner atoms. They are the bulk material's, and lack a thin layer's confinement, though a monolayer's are those of the lone sheet. A crystal's have r²SCAN's shift from spin–orbit coupling, which nothing else has, and a glass's lie in the tails of its bands. Against 10 measured activation energies of H₂'s reaction with dangling bonds and of the H's loss, with zero-point terms, HSE06 was 0.35 eV off on average (16% of their size). That missed our marks, but beat predicting no change between like cases. The others' mean misses were: HISS 0.36 eV (17%), r²SCAN 0.39 eV (18%). At the Si and Ge of a channel, its barriers counted from H₂ in the gas were on average 0.33 eV too low (21%), and its energies to free an H atom 0.48 eV too high (18%). Some of the measured barriers count from H₂ dissolved in the oxide, which could move that first error by 0.1 eV (6%) either way. Those are all in Si, SiGe, SiC or SiO₂, and no other material's, passivant's or step's energy was checked. r²SCAN's anharmonic X–H stretches were on average 2.6% from 12 measured ones, some of them on free surfaces. That failed our check, as it did no better between like cases than predicting no change. Against 10 measured levels of dangling bonds at Si and SiC under SiO₂, HSE06 was 0.58 eV off on average (28% of the gap). That failed our check, as it did no better between like cases than predicting no change. On Si its +1/0 levels were on average 0.31 eV too low (28%), and its 0/−1 levels 0.13 eV too high (12%). On SiC those of a C adatom over a second-layer C, which may not be the measured centre, were 2.01 eV too high (62%). Against 46 measured levels of main-group defects in bulk crystals, placed in the middle of such stacks' channels, HSE06 gave a value for 43, and was 0.13 eV off on average (7% of the gap). That missed our marks, but beat predicting no change between like cases. Against 24 measured levels of transition metals placed likewise, HSE06 was 0.18 eV off on average (13% of the gap). That passed our check. Against 9 measured levels in insulators, which are less surely assigned, HSE06 gave a value for 7, and was 0.54 eV off on average (8% of the insulator's calculated gap), mostly too low. That missed our marks, but beat predicting no change between like cases. Against 36 measured valence offsets at insulators, HSE06 was 0.73 eV off on average (36% of their size), mostly too low. That missed our marks, but beat predicting no change between like cases. HSE06's isotropic hyperfine couplings were a median of 22% from 9 measured ones. That missed our marks, but beat predicting no change between like cases."], "members": [{"member": "at a depth of 0.0 Å (Zn34, which was bonded to five O)", "note": "At mid-gap HSE06 has the charge +4 when bare, and +5 with the passivant. In HSE06's charge +5, +4, +3 and +1 the passivant isn't bonded to W274, as it is in the rest. A level between the two sorts moves the passivant, which may have a barrier. Bare: In r²SCAN the search found a lower electronic state for charge 0, whose energy is given without a relaxation of its own. Bare: In charge +4 and +2 the atoms ended in different forms in HSE06 and r²SCAN, so part of their difference is one of structure. With the passivant: In r²SCAN the search found a lower electronic state for charge +1, whose energy is given without a relaxation of its own. With the passivant: In charge +3 the atoms ended in different forms in HSE06 and r²SCAN, so part of their difference is one of structure. With the passivant: In HSE06's charge +2 the stack has rebonded well beyond the defect, and an atom over 5 Å away has moved by over 1 Å. Its energy and levels include that rearrangement."}, {"member": "at a depth of 2.7 Å (Zn45, which was bonded to five O)", "note": "At mid-gap HSE06 has the charge +4 when bare, and +5 with the passivant. With the passivant: In HSE06 these atoms have left their sites in the clean stack, by up to 1.6 Å: in charge +5, O118. The energies and levels of such a charge include that rearrangement. With the passivant: In HSE06 the far atoms' potential fits the model of charge +5 poorly, so its correction is less sure.", "HSE06": 3.59, "HISS": 3.77}, {"member": "at a depth of 6.9 Å (Zn40, which was bonded to four O)", "note": "At mid-gap HSE06 has the charge +4 when bare, and +5 with the passivant. With the passivant: In charge +3 the atoms ended in different forms in HSE06 and r²SCAN, so part of their difference is one of structure. "}]}, {"quantity": "the energy that passivation takes up, in eV, with atoms exchanged with their elements and the Fermi level at mid-gap in amorphous InGaZn₄O₇", "methods_and_checks": ["Plane-wave PAW DFT, with waves that fade out about a cutoff of 510 eV and end at 561, the one k-point (¼, ¼, ¼) and 0.01 eV of Gaussian smearing. The meta-GGA r²SCAN and the screened hybrid HSE06 each relaxed all the atoms, at a fixed lattice. The learned potential PET-MAD proposed the forms. Each defect is in its lowest held charge, and a group such as OH is whole unless a note says otherwise. A layer's band edges are calculated apart, in the same functional on a k-mesh, and lined up by the potential at its inner atoms. They are the bulk material's, and lack a thin layer's confinement, though a monolayer's are those of the lone sheet. A crystal's have r²SCAN's shift from spin–orbit coupling, which nothing else has, and a glass's lie in the tails of its bands. Against 10 measured activation energies of H₂'s reaction with dangling bonds and of the H's loss, with zero-point terms, HSE06 was 0.35 eV off on average (16% of their size). That missed our marks, but beat predicting no change between like cases. The others' mean misses were: HISS 0.36 eV (17%), r²SCAN 0.39 eV (18%). At the Si and Ge of a channel, its barriers counted from H₂ in the gas were on average 0.33 eV too low (21%), and its energies to free an H atom 0.48 eV too high (18%). Some of the measured barriers count from H₂ dissolved in the oxide, which could move that first error by 0.1 eV (6%) either way. Those are all in Si, SiGe, SiC or SiO₂, and no other material's, passivant's or step's energy was checked. r²SCAN's anharmonic X–H stretches were on average 2.6% from 12 measured ones, some of them on free surfaces. That failed our check, as it did no better between like cases than predicting no change. Against 10 measured levels of dangling bonds at Si and SiC under SiO₂, HSE06 was 0.58 eV off on average (28% of the gap). That failed our check, as it did no better between like cases than predicting no change. On Si its +1/0 levels were on average 0.31 eV too low (28%), and its 0/−1 levels 0.13 eV too high (12%). On SiC those of a C adatom over a second-layer C, which may not be the measured centre, were 2.01 eV too high (62%). Against 46 measured levels of main-group defects in bulk crystals, placed in the middle of such stacks' channels, HSE06 gave a value for 43, and was 0.13 eV off on average (7% of the gap). That missed our marks, but beat predicting no change between like cases. Against 24 measured levels of transition metals placed likewise, HSE06 was 0.18 eV off on average (13% of the gap). That passed our check. Against 9 measured levels in insulators, which are less surely assigned, HSE06 gave a value for 7, and was 0.54 eV off on average (8% of the insulator's calculated gap), mostly too low. That missed our marks, but beat predicting no change between like cases. Against 36 measured valence offsets at insulators, HSE06 was 0.73 eV off on average (36% of their size), mostly too low. That missed our marks, but beat predicting no change between like cases. HSE06's isotropic hyperfine couplings were a median of 22% from 9 measured ones. That missed our marks, but beat predicting no change between like cases."], "members": [{"member": "at a depth of 0.0 Å (Zn34, which was bonded to five O)", "note": "At mid-gap HSE06 has the charge +4 when bare, and +5 with the passivant. In HSE06's charge +5, +4, +3 and +1 the passivant isn't bonded to W274, as it is in the rest. A level between the two sorts moves the passivant, which may have a barrier. Bare: In r²SCAN the search found a lower electronic state for charge 0, whose energy is given without a relaxation of its own. Bare: In charge +4 and +2 the atoms ended in different forms in HSE06 and r²SCAN, so part of their difference is one of structure. With the passivant: In r²SCAN the search found a lower electronic state for charge +1, whose energy is given without a relaxation of its own. With the passivant: In charge +3 the atoms ended in different forms in HSE06 and r²SCAN, so part of their difference is one of structure. With the passivant: In HSE06's charge +2 the stack has rebonded well beyond the defect, and an atom over 5 Å away has moved by over 1 Å. Its energy and levels include that rearrangement."}, {"member": "at a depth of 2.7 Å (Zn45, which was bonded to five O)", "note": "At mid-gap HSE06 has the charge +4 when bare, and +5 with the passivant. With the passivant: In HSE06 these atoms have left their sites in the clean stack, by up to 1.6 Å: in charge +5, O118. The energies and levels of such a charge include that rearrangement. With the passivant: In HSE06 the far atoms' potential fits the model of charge +5 poorly, so its correction is less sure.", "HSE06": -1.32, "HISS": -1.51, "r²SCAN": -0.98}, {"member": "at a depth of 6.9 Å (Zn40, which was bonded to four O)", "note": "At mid-gap HSE06 has the charge +4 when bare, and +5 with the passivant. With the passivant: In charge +3 the atoms ended in different forms in HSE06 and r²SCAN, so part of their difference is one of structure. "}]}, {"quantity": "the level +5/+4 with the passivant, in eV over the valence edge of amorphous InGaZn₄O₇"}, {"quantity": "the level +4/+3 with the passivant, in eV over the valence edge of amorphous InGaZn₄O₇"}]}